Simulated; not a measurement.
{"formula": "Ba2WS5", "space_group": "I4mm", "property": "orbital make-up of the electronic states", "method": {"name": "r²SCAN+rVV10, with Löwdin's projections of the states", "program": "our DFT code", "known_error": "In our tests on 61 crystals, our DFT code and VASP agreed within 0.05 eV on a centre and 1 point on a share nine times in ten, but another choice of orbitals often changes a share by 10 to 60% of itself, and typically moves a centre by 0.1 eV, or by 0.3 for an early metal's d and 0.7 for a metal's p."}, "notes": ["Our DFT code projects the states on free atoms' orbitals, made orthogonal by Löwdin's method, and our own script averages over energy, so counts and shares are approximate.", "A shell's centre is the mean energy of the middle 80% of its filled states, over all its element's atoms, and its marks are the means around their 10% and 90% points. Its count includes its share of the bonds, so a formally empty shell has one too.", "Energies are from the valence-band top, and states are counted down to −17 eV. A shell may have gaps between its marks, so its centre is a mean and needn't be a level. Weight in a distant band can pull a mark far out, and the centre too.", "The shares of the highest filled and the lowest empty state are means over any states that are degenerate with them. Those within 0.3 eV can differ, since a flatter band nearby can outweigh that state.", "The rest of the states lies in shells that aren't named, such as most elements' outer s, or in no orbital, as between the atoms. Most metals' empty p shells aren't projected on, so their neighbours' counts and shares take in part of that weight.", "The empty d shell of Ba is projected on for the shares, and not for the counts.", "The d shell of Ba is wide enough to take in part of the neighbours' states, so its weight in the filled states can be too high.", "These states are calculated without spin–orbit coupling, which would split Ba 5p and W 5d."], "caution": "The crystal's structure or ground state is in some doubt; see the notes after the results.", "structure": {"cell": {"a": 7.129, "c": 8.515}, "sites": [["Ba", "4b", 0, 0.5, 0], ["W", "2a", 0, 0, 0.1951], ["S", "2a", 0, 0, 0.9451], ["S", "8c", 0.227, 0.227, 0.2582]], "relaxed_in": "r²SCAN+rVV10", "starting_structure": "a calculated one from the Alexandria database"}, "values": {"filled_shells": {"Ba 5p": {"electrons_per_atom": 6.0, "centre_eV": -12.44, "lower_mark_eV": -13.2, "upper_mark_eV": -11.5}, "W 5d": {"electrons_per_atom": 4.6, "centre_eV": null, "lower_mark_eV": null, "upper_mark_eV": -2.3}, "S 3p": {"electrons_per_atom": 4.8, "centre_eV": -2.35, "lower_mark_eV": -4.4, "upper_mark_eV": -0.7}}, "shares_within_0.3_eV_of_the_valence_band_top_percent": {"S 3p": 94, "Ba 5d": 5, "the rest": 2}, "shares_within_0.3_eV_of_the_conduction_band_bottom_percent": {"W 5d": 62, "S 3p": 18, "Ba 5d": 12, "the rest": 7}, "shares_of_the_highest_filled_state_percent": {"S 3p": 98, "the rest": 1}, "shares_of_the_lowest_empty_state_percent": {"W 5d": 66, "Ba 5d": 15, "S 3p": 11, "the rest": 8}}, "ground_state": {"method": "r²SCAN+rVV10", "program": "our DFT code", "energy_above_hull_meV_per_atom": 57, "magnetic_order": "none"}, "notes_on_the_results": {"notes": ["Part of W 5d lies far down, among the s bands, which pull its lower mark down to −9.3 eV, and can pull its centre too, which comes out at −3.99 eV, so neither is given as a value.", "The highest energy at which Ba 5p holds most of the states is −12.20 eV, with no empty range between that and the next filled states.", "The remaining notes are on the crystal's structure and ground state.", "At its size, the gap in r²SCAN+rVV10 is typically 20 to 40% too narrow, by our tests, and can be under half the real one."]}, "run_times": {"this_property": ["Our DFT code, r²SCAN+rVV10 single point with density of states, 2 runs (8 atoms, 6×6×6 k-mesh, 11×11×11 k-mesh for the density of states): 18 to 23 s each on 16 vCPUs (AMD EPYC).", "Of these, the runs added for the analysis of the shells (methods run: r²SCAN+rVV10) used 6.1 vCPU-minutes.", "Of these, the runs added for the analysis of the band edges (methods run: r²SCAN+rVV10) used 4.8 vCPU-minutes.", "A calculation may also rest on runs that weren't added for it."]}}